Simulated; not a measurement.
{"subject": "Diffusion of one Ru adatom on Mo(110) under 3% of biaxial tension", "series": ["Adatoms on Mo(110) under 3% of biaxial tension, in which the adatom changes", "Ru adatoms on Mo(110), under strain, in which the biaxial strain changes"], "substrate": "The cell has Mo₆₄ and one adatom, in 11.22 × 11.22 Å at 109°, and is 22.2 Å high. It was cut from the bcc crystal (a = 3.143 Å in r²SCAN+rVV10), with close-packed rows along x, and its lowest 32 atoms are held. The clean slab was relaxed in each semilocal method, also from one random shake, which found nothing lower by over 0.02 eV. No other reconstruction was tried, whatever the real face does.", "method": {"r²SCAN+rVV10": "Plane-wave PAW in the DFT code, with a cutoff of 450 eV (the middle of a smooth one), 3 × 3 k-points centred on Γ, Gaussian smearing of 0.15 eV extrapolated to zero, and a dipole correction. Spin is collinear, with a free moment. Each site and saddle is converged to 0.03 eV/Å on DFT's own forces, and each saddle's DFT curvature along its path is negative or nearly zero, unless a doubt says otherwise. Forces had an SCF tolerance of 1e-6 eV an atom, which is looser than the default. Each energy had the default, and the program's search for lower electronic states.", "PBEsol": "Converged in the same way at its own lattice constant (-0.4%), with a cutoff of 420 eV. Its points began at r²SCAN+rVV10's, and it had no search of its own for other sites or paths.", "RPBE": "Converged in the same way at its own lattice constant (+1.0%), with a cutoff of 420 eV. Its points began at r²SCAN+rVV10's, and it had no search of its own for other sites or paths.", "search": "The learned potential PET-MAD-S v1.6.0 and then PET-OMat-S v1.0.0, corrected to this case's 9 r²SCAN+rVV10 points, proposed the structures. From 6 unlike places it found 1 site and traced 2 paths between sites, and 1 exchange with one surface atom, of which DFT followed the lowest if it came within about 0.6 eV of the hops. Every energy here is DFT's, but which sites a saddle joins, and the stability of each point in other directions, rest on that corrected potential. An exchange that DFT didn't follow can still end far below the adatom's lowest site.", "left_out": "The energies have no zero-point or thermal part, and no spin–orbit coupling. The cell is neutral, and the surface has no defects but those named."}, "known_errors": ["No measurement on a strained, capped, alloyed or partly covered metal was compared. Against 87 measured barriers on flat faces, mostly of metals, r²SCAN+rVV10's median error is 26% (0.08 eV), more often too high than too low, which misses our mark of 20%. Between cases that share an adatom or a substrate and differ by over 0.1 eV, it has the right order in 169 of 186 pairs, with a mean error of 47% of the mean difference. The measurements have errors too, and those of different laboratories sometimes differ severalfold. On the 67 that all three have, the median errors are 25% in r²SCAN+rVV10, 26% in PBEsol and 19% in RPBE.", "Against 26 measured adsorption energies of metal atoms, nearly all on metals, r²SCAN+rVV10's median error is 26% (0.53 eV; always guessing the measured median gives 15%), and it binds too strongly in 21. That misses our mark of 10%.", "A harder search from other starts, begun on another potential, was made for 24 random cases of this sort. It changed none of 31 barriers by over 0.03 eV, and 2 more had a value in only one of the searches. Rearranged structures are only met by chance, and it met one over 0.1 eV below the usual search's lowest in 1 of those cases. In one its lowest site was 1.6 eV (20%) higher.", "In 15 random cases on flat metals, two more layers with a finer k-mesh and more vacuum changed barriers by a mean of 0.01 eV (2% of their mean size) and at most 0.03 eV, and adsorption energies by a mean of 0.04 eV (1% or less of their mean size) and at most 0.14 eV. In 1 case the larger cell gave no barrier. In one more the two cells' lowest sites were unlike structures, 2.8 eV apart.", "In 11 random cases on flat metals, a wider cell changed barriers by a mean of 0.01 eV (3% of their mean size) and at most 0.07 eV, and adsorption energies by a mean of 0.04 eV (1% of their mean size) and at most 0.11 eV. In one more the two cells' lowest sites were unlike structures, 1.1 eV apart."], "meanings": "An adsorption energy is from the clean slab and the free atom, and is negative where the atom binds. A barrier for hopping is the highest saddle on the lowest route that was found from the adatom's lowest site to a copy of it, less that site's energy. A structure counts as rearranged, and not as a site, if an atom of the slab has left its place, or if the adatom lies over 2 Å below where it would touch the slab from above (by covalent radii).", "energies_eV": {"barrier for hopping, in the easiest direction": {"r²SCAN+rVV10": 0.696, "PBEsol": 0.712, "RPBE": 0.65}, "adsorption energy": {"r²SCAN+rVV10": -6.275, "PBEsol": -7.266, "RPBE": -5.816}}, "agreement_between_methods": ["The barrier for hopping spans 0.062 eV among these 3 methods, or 9% of their mean size.", "The adsorption energy spans 1.450 eV among these 3 methods, or 22% of their mean size.", "They agree on the sign of each energy that more than one of them gives."], "rates_per_second": {"about": "At 25, 100, 250 and 400 °C, for crossing one copy of that saddle from the site that its barrier counts from, by transition-state theory with no tunnelling or recrossing. Every method takes r²SCAN+rVV10's prefactors, which treat the adatom alone, on a held slab, as a quantum harmonic oscillator. The prefactors haven't been checked against measurements, and an error of 0.1 eV in a barrier changes a rate 49-fold at 25 °C and 5.6-fold at 400 °C.", "hopping, in the easiest direction": {"prefactor": "1.7e12, 1.7e12, 1.7e12, 1.7e12 (from vibrations of 1.7, 3.4 and 6.5 THz at the site, and 3.6 and 6.4 THz across the saddle)", "r²SCAN+rVV10": "2.9e0, 6.6e2, 3.3e5, 1.0e7", "PBEsol": "1.5e0, 4.0e2, 2.3e5, 7.7e6", "RPBE": "1.7e1, 2.8e3, 9.1e5, 2.3e7", "fastest_over_slowest": "11, 6.9, 4, 2.9"}}, "routes_in_r²SCAN+rVV10": {"barrier for hopping, in the easiest direction": "Routes of this height span the whole plane. On the corrected potential one of them has 1 move, of 2.8 Å, and advances by (-0.9, 2.6) Å."}, "sites_and_saddles_in_r²SCAN+rVV10": {"lowest site": {"place": "a long bridge (the lattice's own site)", "nearest_neighbours_A": "2 Mo at 2.37, 2 Mo at 2.82", "height_over_the_clean_slab's_outermost_atom_A": 1.73, "most_displaced_atom_of_the_slab": "Mo, by 0.07 Å", "adatom's_Bader_charge_e": -0.65, "adatom's_Hirshfeld_moment_muB": 0.0, "change_in_the_work_function_eV": -0.22, "atoms_around_the_adatom_A": "Ru 0.00 0.00 0.00; Mo 0.96 1.37 -1.68; Mo -0.97 -1.37 -1.68; Mo 1.85 -1.31 -1.66; Mo -1.86 1.31 -1.66; Mo 0.00 0.00 -3.80"}, "saddle of the hop": {"energy_over_the_lowest_site_eV": 0.696, "place": "a short bridge", "nearest_neighbours_A": "2 Mo at 2.32", "height_over_the_clean_slab's_outermost_atom_A": 1.76, "most_displaced_atom_of_the_slab": "Mo, by 0.13 Å", "adatom's_Bader_charge_e": -0.58, "adatom's_Hirshfeld_moment_muB": 0.34, "cell's_moment_muB": 0.33, "change_in_the_work_function_eV": -0.18, "adatom's_rough_share_of_the_motion_along_the_path": 0.96, "atoms_around_the_adatom_A": "Ru 0.00 0.00 0.00; Mo 1.53 0.02 -1.74; Mo -1.53 -0.02 -1.74; Mo 0.44 2.60 -1.70; Mo -0.44 -2.60 -1.70; Mo 2.35 -2.62 -1.73; Mo -2.35 2.62 -1.73; Mo -0.45 1.33 -3.82; Mo 0.45 -1.33 -3.82"}}, "clean_surface": {"work_function_eV": {"r²SCAN+rVV10": 4.62, "PBEsol": 4.6, "RPBE": 4.31}, "top_layer's_d_band_centre_from_the_Fermi_level_eV": {"r²SCAN+rVV10": {"Mo": -0.19}}}, "free_atom": {"moment_muB": {"r²SCAN+rVV10": 4.0, "PBEsol": 4.0, "RPBE": 4.0}}, "run_times": ["r²SCAN+rVV10 relaxation of a bulk metal in the DFT code (1 atoms): 9 s on 8 vCPUs (AMD EPYC).", "r²SCAN+rVV10 relaxation of a clean slab (64 atoms): 474 s on 16 vCPUs (AMD EPYC).", "search for sites and paths on the learned potential PET-MAD-S v1.6.0 (65 atoms): 219 s on 8 vCPUs (Intel Xeon).", "r²SCAN+rVV10 single points that steer the search in the DFT code, 3 runs (65 atoms): 114 to 417 s each on 16 vCPUs (AMD EPYC, Intel Xeon).", "search for sites and paths on the learned potential PET-OMat-S v1.0.0, corrected to the DFT points so far, 2 runs (65 atoms): 105 to 141 s each on 8 vCPUs (AMD EPYC).", "r²SCAN+rVV10 points that settle a minimum, and its search for lower states, in the DFT code (65 atoms): 620 s on 16 vCPUs (AMD EPYC).", "r²SCAN+rVV10 points that settle a saddle, and its search for lower states, in the DFT code (65 atoms): 1,144 s on 16 vCPUs (Intel Xeon).", "r²SCAN+rVV10 single point of a clean slab, with the search for lower states, in the DFT code (64 atoms): 495 s on 16 vCPUs (AMD EPYC).", "r²SCAN+rVV10 states of a free atom in the DFT code (1 atoms): 40 s on 8 vCPUs (AMD EPYC).", "r²SCAN+rVV10 single points for the adatom's vibrations in the DFT code, 2 runs (65 atoms): 305 to 1,253 s each on 16 vCPUs (Intel Xeon).", "PBEsol relaxation of a bulk metal in the DFT code (1 atoms): 7 s on 8 vCPUs (AMD EPYC).", "PBEsol relaxation of a clean slab, 2 runs (64 atoms): 24 to 215 s each on 16 vCPUs (AMD EPYC).", "PBEsol single point of a clean slab, with the search for lower states, in the DFT code (64 atoms): 201 s on 16 vCPUs (AMD EPYC).", "PBEsol states of a free atom in the DFT code (1 atoms): 14 s on 8 vCPUs (AMD EPYC).", "PBEsol points that settle a minimum, and its search for lower states, in the DFT code (65 atoms): 693 s on 16 vCPUs (Intel Xeon).", "PBEsol points that settle a saddle, and its search for lower states, in the DFT code (65 atoms): 742 s on 16 vCPUs (AMD EPYC 9755).", "RPBE relaxation of a bulk metal in the DFT code (1 atoms): 7 s on 8 vCPUs (AMD EPYC).", "RPBE relaxation of a clean slab, 2 runs (64 atoms): 21 to 358 s each on 16 vCPUs (AMD EPYC).", "RPBE single point of a clean slab, with the search for lower states, in the DFT code (64 atoms): 297 s on 16 vCPUs (AMD EPYC).", "RPBE states of a free atom in the DFT code (1 atoms): 16 s on 8 vCPUs (AMD EPYC).", "RPBE points that settle a minimum, and its search for lower states, in the DFT code (65 atoms): 682 s on 16 vCPUs (Intel Xeon).", "RPBE points that settle a saddle, and its search for lower states, in the DFT code (65 atoms): 534 s on 16 vCPUs (AMD EPYC)."]}